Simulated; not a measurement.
{"formula": "Yb4OCl6", "space_group": "P6_3mc", "property": "lattice thermal conductivity", "of": {"temperature_K": 600}, "method": {"name": "the phonons' Boltzmann equation with three-phonon, four-phonon and isotope scattering, and wave-like tunnelling between branches, on forces from r²SCAN", "program": "The DFT code, phono3py 4.13 and FourPhonon 1.3, with our own scripts for the force constants", "known_error": "In our tests near 300 K, some in PBEsol, crystals that were too anharmonic for this method or had imaginary modes came out at 0.3 to 4 times the measured value."}, "notes": ["The crystal is taken as perfectly ordered, and any mixing of its elements on one kind of site, as in a solid solution, would usually lower the conductivity, and greatly if their masses differ widely.", "An element's sites are numbered in the order in which the structure lists them.", "Wavevectors q are in the reciprocal axes of the conventional cell.", "The values leave out spin–orbit coupling.", "The remaining notes are on the crystal's structure and ground state.", "r²SCAN binds trivalent Yb too weakly, by about 0.6 eV for each Yb atom beyond its usual error, and divalent YbCl₂ by 0.4, in our tests against measurement.", "r²SCAN puts ytterbium's filled 4f states too high, so the real gap may be much wider than r²SCAN's.", "With spin–orbit coupling a gap in r²SCAN is usually too narrow, so it needn't be nearer the real one than the gap without."], "caution": "Some of these results are doubtful; see the notes after them.", "structure": {"cell": {"a": 9.051, "c": 6.819}, "sites": [["Yb", "2b", "1/3", "2/3", 0], ["Yb", "6c", 0.1976, 0.8024, 0.4334], ["O", "2b", "1/3", "2/3", 0.3256], ["Cl", "6c", 0.1384, 0.8616, 0.0464], ["Cl", "6c", 0.4643, 0.5357, 0.7213]], "relaxed_in": "r²SCAN", "starting_structure": "a calculated one from the Materials Project"}, "values": {"conductivity_W_per_m_K": null}, "ground_state": {"method": "r²SCAN", "program": "dft", "energy_above_hull_meV_per_atom": 0, "magnetic_order": "none"}, "notes_on_the_results": {"notes": ["The conductivity isn't settled, since at 600 K the calculated widths of its phonons are on average 17.1% of their frequencies, counting none as over 100%, and we trust this perturbation theory only up to 8%. Without four-phonon scattering, whose calculated rates are unsure once they are so high, the mean width would be 11.1%. The fitted force constants give no imaginary phonon.", "The solution itself came to 0.39 W/(m K), as a mean over directions. That and the figures below may be far off, and count as no values. In our tests, crystals that were too anharmonic mostly came out at 0.4 to 0.9 times their measured conductivities, but CuI at 4 times. The force constants were fitted to the forces in 64 randomly displaced supercells, with Born charges found by perturbation theory with r²SCAN.", "By direction, the solution came to 0.39 W/(m K) in the plane of a and b, and 0.38 along c.", "The heat capacity is 1.85 MJ/(m³ K). In displacements as large as classical thermal motion's, the cubic forces are 29% of the harmonic ones. The strongest bonds set that figure, which says little of a loosely held atom. Over all the modes, most of which carry little heat, the phonons' widths are on average 17.1% of their frequencies, and would be 11.1% without four-phonon scattering. Four-phonon collisions make 30% of the scattering of those that carry the heat.", "Half of the heat is carried by phonons below 21 cm⁻¹, and nine tenths below 165, in a spectrum that reaches 431 and whose widest gap runs from 233 to 398. Half is carried by free paths of over 6.8 nm, in modes that hold 0.29% of the heat capacity. Half is carried by phonons that are faster than 1.5 km/s, and half by those that live longer than 4.1 ps. These medians follow whichever modes still carry the heat, so more scattering can raise them.", "By frequency, in steps of 25 cm⁻¹ from zero, the shares of the heat are 54, 21, 7, 3, 1, 2, 2, 4 and 2%, with 4% above 225. By branch, counted from the lowest at each wavevector, the first 6 carry 20, 26, 27, 0, 2 and 0%, and the other 60 together 26%.", "These are the 8 modes with the largest shares of the heat on this mesh of 441 wavevectors, each with its number of equivalent wavevectors, its frequency, speed and lifetime, and their joint share: branch 3 at q = (1/7, 0, 0), ×6, 20 cm⁻¹, 3.2 km/s, 6.2 ps, 8.8%; branch 3 at q = (1/7, 0, 1/9), ×12, 26 cm⁻¹, 2.9 km/s, 4.3 ps, 8.5%; branch 3 at q = (0, 0, 1/9), ×2, 19 cm⁻¹, 3.4 km/s, 15 ps, 7.8%; branch 2 at q = (1/7, 0, 1/9), ×12, 15 cm⁻¹, 1.8 km/s, 10 ps, 7.6%; branch 1 at q = (1/7, 0, 0), ×6, 9 cm⁻¹, 1.5 km/s, 13 ps, 4.1%; branch 1 at q = (1/7, 0, 1/9), ×12, 13 cm⁻¹, 1.5 km/s, 6.8 ps, 3.5%; branch 2 at q = (1/7, 0, 0), ×6, 10 cm⁻¹, 1.5 km/s, 7.9 ps, 2.6%; branch 2 at q = (1/7, 1/7, 1/9), ×12, 20 cm⁻¹, 1.6 km/s, 4.9 ps, 2.5%. The modes nearest Γ also stand for the longer waves that the mesh misses, so their shares, and those of the lowest frequencies, depend on the mesh. The four-phonon rates are sampled at random, so the lifetime and share of a mode that is scattered mostly that way can be far off.", "It would be 24% higher without four-phonon scattering, the same with one isotope of each element, and the same by relaxation times, which treat every collision as resisting the flow. Tunnelling between modes gives 61% of it, or 0.24 W/(m K), which is left out of the shares of the heat above. Our own correction for the longest sound waves, which phono3py's mesh samples poorly, gives 7% of the conductivity. In grains of 100 nm, whose walls scatter every phonon, it is 0.37 W/(m K), or 95% as much. That includes 0.24 W/(m K) of tunnelling, which was calculated again with the walls' scattering added to the modes' widths. Of the heat in those grains, tunnelling aside, half is carried below 25 cm⁻¹ and nine tenths below 176, and the lowest three branches carry 69%. With tunnelling, the conductivity within such a grain is 0.38 W/(m K) along a, 0.38 along b and 0.36 along c. Tunnelling isn't calculated again for the mean values without four-phonon scattering and with one isotope of each element, but is held at 0.24 W/(m K).", "By the fitted force constants, the lowest optical mode at Γ is 36 cm⁻¹, moving the atoms mostly perpendicular to c, with 91% of its kinetic energy on Yb (77% on Yb1 and 14% on Yb2); and the lowest mode of the waves that double the cell, at M, is 25 cm⁻¹, moving the atoms mostly along c, with 78% of its kinetic energy on Yb (53% on Yb2 and 25% on Yb1) and 20% on Cl (11% on Cl2). Under 40 cm⁻¹ the fit can be off by tens of cm⁻¹, and can hide a weak instability. A mode can be low because its atoms are heavy, so these shares needn't show which atom is held most loosely.", "At 600 K its phonons are strongly damped. Heat then also shifts their frequencies, which is left out, and can change the value by a third or more.", "A separate calculation of its harmonic spectrum, by frozen waves, found no imaginary mode at its own wavevectors.", "The remaining notes are on the crystal's structure and ground state.", "The ground state's band edges weren't searched for again with spin–orbit coupling, so its gap with that may be too wide."]}, "run_times": {"this_property": ["Drawing of randomly displaced supercells: 2 s on 4 vCPUs (AMD EPYC).", "r²SCAN single point, 68 runs: from 18 s (66 atoms, 4 k-points) to 1.8 min (110 atoms, 9 k-points) on 16 vCPUs (AMD EPYC), summing to 42 min.", "r²SCAN DFPT permittivity and Born charges with their ground state (22 atoms, 80 k-points, 96-point k-mesh for the field's response in a reduced basis): 9.0 min on 16 vCPUs (AMD EPYC).", "phono3py and FourPhonon, phonon Boltzmann transport with three-phonon scattering and randomly sampled four-phonon processes, after a fit of force constants to given forces (22 atoms, 441 three-phonon q-points): 4.0 min on 16 vCPUs (Intel Xeon).", "Together these used 15 vCPU-hours."]}}